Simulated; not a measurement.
{"formula": "Bi25GaO39", "space_group": "P1", "property": "point defect", "of": {"defect": "Ga on Bi's site", "site": ["Bi", "1a", 0.2458, 0.0747, 0.5759]}, "method": {"name": "HSE06 supercell at one k-point, with the atoms held where r²SCAN left them after a search in PBEsol, and corrected for its size", "program": "VASP 6.6.1, with our DFT code for the band gap and the permittivities, and pydefect 0.10.1 for the correction"}, "notes": ["Charges from 0 to −2 were calculated, in a supercell of 130 atoms whose images lie 10.2 Å apart. There, at one mean-value k-point, away from Γ, VASP relaxed eleven defect structures with PBEsol, and then, with r²SCAN, the best at each charge that the defect held. A relaxation stops, often at its first step in the second functional, once it is predicted to gain under 4 meV more in the first or 8 meV in the second, and that gain is counted. One that runs out of steps may have up to 50 meV left. The size correction (after Kumagai and Oba) uses a static permittivity of 38 to 48 by axis. Of three sites it is on the one that is lowest at a charge of −2, by 1.37 and 1.46 eV in PBEsol. Its other charges were started only there, and on another site its levels may differ. Of the 25 sites that Bi has, only three were calculated.", "But for a few atoms, the crystal's cell is nearly 2 copies of a smaller one. The smaller cell's bands and phonon branches are folded into this one's zone, so a gap may be direct, or a state or mode lie at Γ, only by that folding.", "Only the nearest neighbours are listed, so longer bonds may be left out.", "In such a compound of Bi, HSE06's gap may be too wide as well as too narrow, and the levels' depths err with it.", "The remaining notes are on the crystal's structure and ground state.", "With spin–orbit coupling a gap in r²SCAN is usually too narrow, so it needn't be nearer the real one than the gap without."], "caution": "The crystal's structure or ground state is in some doubt; see the notes after the results.", "values": {"host_band_gap_eV": 3.42, "stable_charges": [0, -2], "further_charges_may_be_stable": true, "transition_levels": [{"charges": "0/-2", "above_valence_band_eV": 2.93, "below_conduction_band_eV": 0.49}]}, "structure": {"cell": {"a": 8.879, "b": 8.917, "c": 14.404, "alpha": 90.49, "beta": 90.35, "gamma": 109.78}, "sites": [["Bi", "1a", 0, 0, 0], ["Bi", "1a", -0.0093, 0.3274, 0.5182], ["Bi", "1a", 0.0312, 0.6745, 0.6737], ["Bi", "1a", 0.094, 0.6238, 0.9245], ["Bi", "1a", 0.1637, 0.8296, 0.1884], ["Bi", "1a", 0.2048, 0.1954, 0.3286], ["Bi", "1a", 0.2458, 0.0747, 0.5759], ["Bi", "1a", 0.2575, 0.734, 0.435], ["Bi", "1a", 0.2844, 0.4213, 0.7579], ["Bi", "1a", 0.3459, 0.0473, 0.8391], ["Bi", "1a", 0.3502, 0.3806, 0.0089], ["Bi", "1a", 0.4443, 0.594, 0.237], ["Bi", "1a", 0.4908, 0.8289, 0.6709], ["Bi", "1a", 0.4948, 0.4823, 0.5016], ["Bi", "1a", 0.5032, 0.8379, 0.0175], ["Bi", "1a", 0.5411, 0.1866, 0.167], ["Bi", "1a", 0.593, 0.1214, 0.4161], ["Bi", "1a", 0.6543, 0.3284, 0.6891], ["Bi", "1a", 0.7102, 0.6765, 0.8521], ["Bi", "1a", 0.7547, 0.257, 0.9379], ["Bi", "1a", 0.7982, 0.9295, 0.247], ["Bi", "1a", 0.8206, 0.867, 0.5095], ["Bi", "1a", 0.8438, 0.5477, 0.3373], ["Bi", "1a", 0.9154, 0.0828, 0.7451], ["Bi", "1a", 0.9961, 0.3606, 0.1574], ["Ga", "1a", 0.7668, 0.6047, 0.0902], ["O", "1a", 0.0086, 0.1058, 0.2107], ["O", "1a", 0.0166, 0.6088, 0.4567], ["O", "1a", 0.09, 0.3192, 0.0326], ["O", "1a", 0.1558, 1.0021, 0.7067], ["O", "1a", 0.1846, 0.6669, 0.7815], ["O", "1a", 0.1971, 0.1494, 0.9042], ["O", "1a", 0.211, 0.6635, 0.2725], ["O", "1a", 0.2583, 0.7239, 0.5929], ["O", "1a", 0.2652, 0.8326, 0.9738], ["O", "1a", 0.274, 0.3154, 0.5927], ["O", "1a", 0.2945, 0.357, 0.2209], ["O", "1a", 0.3094, 0.035, 0.2794], ["O", "1a", 0.3195, 0.5284, 0.4202], ["O", "1a", 0.3334, 0.5278, 0.9015], ["O", "1a", 0.3853, 0.6059, 0.0924], ["O", "1a", 0.4484, 0.2858, 0.4044], ["O", "1a", 0.4572, 0.2952, 0.7886], ["O", "1a", 0.4773, 0.9274, 0.148], ["O", "1a", 0.4813, 0.0995, 0.604], ["O", "1a", 0.4893, 0.5909, 0.7082], ["O", "1a", 0.52, 0.1123, 0.9623], ["O", "1a", 0.5749, 0.8025, 0.537], ["O", "1a", 0.652, 0.5077, 0.1947], ["O", "1a", 0.6656, 0.5053, 0.9823], ["O", "1a", 0.6897, 0.6434, 0.404], ["O", "1a", 0.688, 0.1842, 0.2799], ["O", "1a", 0.7022, 0.1613, 0.7723], ["O", "1a", 0.7578, 0.3299, 0.4711], ["O", "1a", 0.7689, 0.2241, 0.0926], ["O", "1a", 0.7829, 0.819, 0.0941], ["O", "1a", 0.7695, 0.8501, 0.7222], ["O", "1a", 0.8127, 0.5292, 0.7844], ["O", "1a", 0.8247, 0.0418, 0.919], ["O", "1a", 0.8202, 0.0214, 0.4028], ["O", "1a", 0.8837, 0.0989, 0.5922], ["O", "1a", 0.9582, 0.7959, 0.2854], ["O", "1a", 0.9575, 0.7942, 0.9038], ["O", "1a", 0.9662, 0.4203, 0.6475], ["O", "1a", 0.972, 0.5912, 0.0987]], "relaxed_in": "r²SCAN", "starting_structure": "a calculated one from the Materials Project"}, "ground_state": {"method": "r²SCAN", "program": "our DFT code", "energy_above_hull_meV_per_atom": 3, "magnetic_order": "none"}, "notes_on_the_results": {"notes": ["VASP then ran HSE06 on four of the defect's structures and on the perfect cell, with the atoms held. Those are the states that were stable in r²SCAN or might become so, and the hybrid hasn't tested any other charge. The valence-band top is the perfect cell's highest level, moved by r²SCAN's step from its k-point to the true top, and the gap of 3.4 eV is HSE06's by our DFT code. These values leave out spin–orbit coupling, which narrows the ground state's gap by 0.26 eV.", "As the Fermi level rises through the gap, the defect's charge goes from 0 to −2. (0/−2) lies 2.93 eV above the valence-band top and 0.49 eV below the conduction-band bottom. It takes more than one electron at once (negative U), and there the charge −1 lies 0.34 eV higher. No positive state was found to be stable in the gap.", "Counting from the valence-band top, the study from r²SCAN's energies, in the same gap, has (0/−2) at 2.80 eV.", "At a charge of −2, it has 3 O at 1.98 Å, where Bi had 3 O at 2.07 Å. At a charge of 0, it has 4 O at 1.84 to 1.99 Å, where Bi had 3 O at 2.07 Å, and lies 1.1 Å off the site, and one O atom has moved 0.7 Å towards the defect's site.", "No run was made at a positive charge, since the search stops where PBEsol shows no level of the defect's own for more holes, so such a state isn't ruled out.", "The remaining notes are on the crystal's structure and ground state.", "The ground state's band edges weren't searched for again with spin–orbit coupling, so its gap with that may be too wide.", "Without spin–orbit coupling, a wide gap in r²SCAN of an oxide of Bi is typically within about 10% of the measured edge of absorption."], "on_the_method": {"known_error": "This sort of defect wasn't checked systematically, but donors' levels deeper than 0.1 eV were 0.3 eV from measured ones on average, and anion vacancies' 0.5 eV."}}, "run_times": {"this_property": ["Our DFT code, r²SCAN single point (65 atoms, 12 k-points): 31 s on 16 vCPUs (AMD EPYC).", "Our DFT code, HSE06 single point with band energies (65 atoms, 6 k-points, bands at 1 k-point): 9.2 min on 32 vCPUs (AMD EPYC).", "Our DFT code, r²SCAN single point with band energies (65 atoms, 18 k-points, bands at 4 k-points): 32 s on 16 vCPUs (AMD EPYC).", "Our DFT code, r²SCAN DFPT Γ-point phonons, permittivity and Born charges with their ground state (65 atoms, 18 k-points, further k-points of its own for the field's response): 2.3 h on 16 vCPUs (AMD EPYC).", "pydefect, finite-size charge corrections, 24 runs: 2 to 11 s each on 4 vCPUs (AMD EPYC), summing to 1.9 min.", "Its runs, timed or not, include those on the perfect crystal, and the semilocal search for the defect's structures."]}}